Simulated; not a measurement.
{"formula": "MgGeO3", "space_group": "R-3", "property": "point defect", "of": {"defect": "Cl on O's site"}, "method": {"name": "r²SCAN supercell at one k-point, searched from several starting structures in PBEsol, corrected for its size, and set against HSE06's band edges", "program": "VASP 6.6.1, with our DFT code for the band edges and the permittivity, and pydefect 0.10.1 for the correction", "known_error": "Twenty donors' levels were 0.15 eV from measured ones on average, but the seven deeper than 0.1 eV were 0.4 off and the worst 1.4; formation energies were 0.5 eV off for Schottky and Frenkel pairs, nearly all in halides, and a like calculation of neutral oxygen vacancies was 0.8 eV off."}, "notes": ["Charges from +1 to −1 were calculated, in a supercell of 80 atoms whose images lie 9.9 Å apart. There, at one mean-value k-point, away from Γ, VASP relaxed eleven defect structures with PBEsol, and then, with r²SCAN, the best at each charge that the defect held. A relaxation stops, often at its first step in the second functional, once it is predicted to gain under 4 meV more in the first or 8 meV in the second, and that gain is counted. One that runs out of steps may have up to 50 meV left. The size correction (after Kumagai and Oba) uses a static permittivity of 10.2.", "The remaining notes are on the crystal's structure and ground state.", "The measured crystal that matches it was made under high pressure, and may be only metastable at normal pressure.", "A real form can lie above another if it is made at high pressure or temperature. DFT can also misrank two forms, as r²SCAN puts rutile above anatase, and hcp Co above bcc.", "The gap in r²SCAN is typically 20 to 30% too narrow, by our tests."], "caution": "Some of these results are doubtful; see the notes after them.", "structure": {"cell": {"a": 4.943, "c": 13.749}, "sites": [["Mg", "6c", 0, 0, 0.1415], ["Ge", "6c", 0, 0, 0.3463], ["O", "18f", 0.0175, 0.3759, 0.9227]], "relaxed_in": "r²SCAN", "starting_structure": "a measured one from the Crystallography Open Database"}, "values": {"host_band_gap_eV": 5.94, "stable_charges": [1, 0], "further_charges_may_be_stable": true, "transition_levels": [{"charges": "+1/0", "above_valence_band_eV": null, "below_conduction_band_eV": null}], "formation_energy_with_fermi_level_at_valence_band_top_eV": {"+1": -0.39, "0": null, "-1": 10.87}, "formation_energy_with_fermi_level_in_mid_gap_eV": 2.58, "growth_for_these_energies": {"favours_the_defect": "most", "chemical_potentials_from_elements_at_0_K_eV": {"Cl": -1.48, "O": -2.73}, "in_equilibrium_with": ["elemental Ge", "solid Mg₂GeO₄ from the Materials Project", "solid MgCl₂ from the Materials Project"]}, "unpaired_electrons": {"+1": 0, "0": 1}}, "ground_state": {"method": "r²SCAN", "program": "our DFT code", "energy_above_hull_meV_per_atom": 9, "magnetic_order": "none"}, "notes_on_the_results": {"notes": ["Aligned by the mean electrostatic potential, HSE06's valence-band top lies 0.83 eV below r²SCAN's, and its conduction-band bottom 0.27 eV above r²SCAN's, whose gap is 4.84 eV with the supercell's settings. Unless it is said below, a deep level stays put while those edges move, so its depth changes by that edge's shift.", "It isn't known whether the defect can turn negative.", "At a charge of +1, it has 2 Ge at 2.21 to 2.37 Å and 2 Mg at 2.24 to 2.35 Å, where O had 2 Ge at 1.86 to 1.95 Å and 2 Mg at 2.02 to 2.18 Å, and lies 0.3 Å off the site. At a charge of 0 the defect has the localised electron. 39% of its orbital is on one Ge, with 46% in all on five O and 6% on one Cl nearby. The Ge's 5 bonds to O, of 1.80 to 1.96 Å, lengthen by between 0.05 and 0.19 Å, and its bond to Cl, of 2.37 Å, lengthens by 0.13 Å.", "The following capture's numbers are only for information, and aren't settled, since the energy of one of its two charges isn't. At a charge of 0 the defect can capture a hole from the valence-band top, which frees 5.05 eV. The atoms then move, by 1.8 amu^½ Å in mass-weighted distance, and give 1.63 eV to phonons, so the emission peaks at 3.41 eV. Of that relaxation, 0.39 eV is the correction for the cell's size, mostly for the ions' polarisation beyond it. The motion and its forces are only those within the cell. By the forces that set off that motion, the phonons' mean energy is 67 meV, and so the Huang–Rhys factor is 24. That makes the band 0.78 eV wide at half its height in the cold, and 0.84 eV at 300 K. The two states' parabolas cross 1.8 eV up, which is the classical barrier to capture without light. Any error in HSE06's gap passes into these energies.", "At a charge of 0 the electron is loosely trapped. In our tests such ones came out up to 1.1 eV deeper than in HSE06, so that charge's energy and levels aren't settled.", "These numbers aren't settled, and are only for information. With the Fermi level at the valence-band top, the formation energy came out at 4.65 eV at a charge of 0. A localised carrier's energy is from an orbital of the distorted cell without it, and moves with its band edge from r²SCAN to HSE06. Counted from the valence-band top, the runs put the level (+1/0) at 5.05 eV.", "Cl₂ and O₂ are taken as no richer than at 1000 K and 1 bar, and all else is at 0 K. With the Fermi level less than 0.39 eV above the valence-band top its energy is below zero, so it would form until it had pushed the Fermi level back.", "Only the nearest neighbours are listed, so longer bonds may be left out. HSE06 often makes so wide a gap too narrow, by a few tenths of an eV or, in the widest, by over 2 eV, so levels may lie further from one edge or both than is given, and one just inside the true gap may be missed. The edges' error also passes into the formation energies of charged states, and of those with a shallow or localised carrier.", "The remaining notes are on the crystal's structure and ground state.", "The crystal lies 9 meV per atom above another structure of this formula, a measured one (COD 9000963) in space group C2/c."]}, "run_times": {"this_property": ["Our DFT code, r²SCAN single point (10 atoms, 100 k-points): 6 s on 4 vCPUs (AMD EPYC).", "Our DFT code, HSE06 single point with band energies (10 atoms, 4×4×4 k-mesh, bands at 2 k-points): 13 s on 16 vCPUs (AMD EPYC).", "Our DFT code, r²SCAN single point with band energies (10 atoms, 6×6×6 k-mesh, bands at 4 k-points): 7 s on 4 vCPUs (AMD EPYC).", "Our DFT code, r²SCAN DFPT Γ-point phonons, permittivity and Born charges with their ground state (10 atoms, 100 k-points, further k-points of its own for the field's response): 8 s on 16 vCPUs (AMD EPYC).", "pydefect, finite-size charge corrections, 16 runs: 2 to 4 s each on 4 vCPUs, summing to 46 s.", "Its runs, timed or not, include those on the perfect crystal, and any on an element, but not those behind its hull of competing phases."]}}